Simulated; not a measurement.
{"formula": "EuSn3", "space_group": "Pm-3m", "property": "magnetic moments under pressure", "method": {"name": "r²SCAN, from cells of slightly less and more volume with the shape and atoms relaxed, at 0 K", "program": "dft", "known_error": "In our tests of r²SCAN on three strongly magnetic metals, the net moment's fall with pressure was within 12% of the measured one in two of them, but three times too small in YFe₂, and in 29 crystals whose d ln m/d ln V was 1 or more, another meta-GGA found no magnetic order in half, and typically differed by a factor of two in the rest."}, "notes": ["The values leave out spin–orbit coupling.", "The remaining notes are on the crystal's structure and ground state.", "r²SCAN puts Eu's filled 4f levels too high, which narrows the gap of a compound of divalent Eu or closes it, and its volume can be 5% too small.", "r²SCAN can choose the wrong magnetic order in a metal."], "caution": "The crystal's structure or ground state is in some doubt; see the notes after the results.", "values": {"log_moment_slope_with_log_volume": 0.03, "hydrostatic_bulk_modulus_GPa": 51.2}, "structure": {"cell": {"a": 4.756}, "sites": [["Eu", "1a", 0, 0, 0], ["Sn", "3c", 0, 0.5, 0.5]], "relaxed_in": "r²SCAN", "starting_structure": "a calculated one from the Materials Project"}, "ground_state": {"method": "r²SCAN", "program": "dft", "energy_above_hull_meV_per_atom": 0, "magnetic_order": "antiferromagnetic"}, "notes_on_the_results": {"notes": ["With 2% less and more volume (steps of 0.02 in ln V), and the shape and atoms relaxed, in the same magnetic order, the pressure changes by +1.07 and −0.98 GPa, which is a bulk modulus of 51.2 GPa.", "The integral of the spin density's size, which is 1.80 μB per atom, changes by −0.05% when squeezed and by +0.05% when stretched, so d ln m/d ln V is 0.03.", "The remaining notes are on the crystal's structure and ground state.", "Learned potentials relaxed some other structures of this formula and put them higher, and DFT didn't calculate them, so one may still be lower."]}, "run_times": {"this_property": ["r²SCAN relaxation in a fixed cell, 5 runs (8 atoms, 432 k-points, spin-polarised, 1 step): 11 to 14 s each on 16 vCPUs (AMD EPYC), summing to 61 s."]}}